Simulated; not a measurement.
{"formula": "MgMn2Si4O12", "space_group": "C2", "property": "surface energy and band edges", "of": {"face": "(1 1 -1)", "terminations": ["half a plane of O, with MnO at 0.25 Å beneath it as cut", "half a plane of O, with O at 0.34 Å beneath it as cut"]}, "method": {"name": "r²SCAN+U (U = 1.7 eV on Mn) on a slab", "program": "dft"}, "notes": ["The cut leaves half of one plane on each side, and a face that ends in a whole plane can have very different values.", "The cut breaks 6.4 Si–O (1.59 to 1.66 Å), 4.3 Mn–O (1.92 to 2.23 Å) and 2.1 Mg–O (2.16 Å) bonds per nm², for the two new faces together.", "The slab's two sides differ, so its energy and stress are their means, and any pair of numbers is in the order of the terminations.", "With a U, the d or f electrons at a face may have several states, and no other was sought.", "The slab is bare and stoichiometric. A learned potential (PET-OMat) chose its cut.", "The remaining notes are on the crystal's structure and ground state.", "In our tests on oxides, the gap in r²SCAN with a U missed measured ones by 0.5 eV on average, and was about as often too wide as too narrow.", "r²SCAN+U can choose the wrong magnetic order, or give one to a crystal that really has none."], "caution": "Some of these results are doubtful; see the notes after them.", "values": {"mean_surface_energy_J_per_m2": null, "ionisation_energy_eV": null, "electron_affinity_eV": null}, "structure": {"cell": {"a": 9.511, "b": 8.487, "c": 5.39, "beta": 108.12}, "sites": [["Mg", "2a", 0, -0.0006, 0], ["Mn", "2a", 0, 0.3727, 0], ["Mn", "2b", 0, 0.1908, 0.5], ["Si", "4c", 0.1986, 0.6876, 0.9718], ["Si", "4c", 0.2007, 0.8644, 0.4788], ["O", "4c", 0.1197, 0.1887, 0.9275], ["O", "4c", 0.1215, 0.0347, 0.4082], ["O", "4c", 0.1213, 0.3521, 0.4207], ["O", "4c", 0.1379, 0.7788, 0.6935], ["O", "4c", 0.1392, 0.7923, 0.1771], ["O", "4c", 0.1436, 0.5108, 0.9632]], "relaxed_in": "r²SCAN+U (U = 1.7 eV on Mn)", "starting_structure": "a calculated one from the Materials Project", "slab": {"atoms": 95, "thickness_A": 22.2, "surface_cell": {"a": 6.37, "b": 7.33, "gamma": 94.1}}}, "ground_state": {"method": "r²SCAN+U", "program": "dft", "energy_above_hull_meV_per_atom": 59, "magnetic_order": "ferrimagnetic"}, "notes_on_the_results": {"notes": ["As cut, the slab has an electric field inside, from a polar cut or from charge that passes between its sides, and it wasn't relaxed. Another termination of this face needn't have one. Such a field tilts a slab's levels, and makes its energy depend on its thickness. So its figures are unreliable, and none is given as a value.", "The remaining notes are on the crystal's structure and ground state.", "Learned potentials relaxed some other structures of this formula and put them higher, and DFT didn't calculate them, so one may still be lower.", "In rougher runs, whose k-points may differ, another magnetic order lies only 2.3 meV per Mn above the one that is given, and has a gap in r²SCAN+U that is about 0.5 eV wider."], "on_the_method": {"known_error": "None applies, since it gives no value."}}, "run_times": {"this_property": ["The learned potential PET-OMat, first guess at the structure, which DFT may not use (19 atoms): 42 s on 4 vCPUs (AMD EPYC).", "The learned potential PET-OMat, screening and relaxations of candidate slabs, 7 runs: from 77 s (at most 96 atoms, 1 face) to 12 min (at most 96 atoms, 13 faces) on 16 vCPUs, summing to 29 min.", "r²SCAN+U single point, 28 runs (spin-polarised): from 8 s (19 atoms, 72 k-points) to 19 min (95 atoms, 66 k-points, cell with vacuum) on 16 vCPUs, summing to 2.4 h.", "r²SCAN+U single point (19 atoms, 4×4×4 k-mesh, spin-polarised): 34 s on 4 vCPUs (Intel Xeon).", "r²SCAN+U relaxation in a fixed cell, 13 runs (spin-polarised): from 21 s (19 atoms, 72 k-points, 6 steps) to 18 min (95 atoms, 28 k-points, cell with vacuum, 17 steps) on 16 vCPUs, summing to 47 min.", "r²SCAN+U single point with band energies, 2 runs (95 atoms, spin-polarised, cell with vacuum): 9.7 min (66 k-points, bands at 22 k-points) and 12 min (77 k-points, bands at 29 k-points) on 16 vCPUs (AMD EPYC).", "r²SCAN+U single point with band energies (19 atoms, 36 k-points, bands at 1 k-point, spin-polarised): 25 s on 4 vCPUs (Intel Xeon).", "HSE06 single point with band energies (19 atoms, 36 k-points, bands at 4 k-points, spin-polarised): 43 s on 16 vCPUs (AMD EPYC).", "Together these used 64 vCPU-hours.", "These runs were for 8 cuts of its faces together."]}}